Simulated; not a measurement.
{"film": "amorphous In–Ga–Zn oxide (In:Ga:Zn = 2:3:1)", "defect": "one H in an oxygen vacancy", "method": "Plane-wave PAW DFT in VASP 6.6.1, with the potentials In_d, Ga_d_GW, Zn, O and H, at 450 eV, in a periodic amorphous cell of about 72 metal atoms, made self-consistent at the one k-point (¼, ¼, ¼). Each run begins with a rough one in PBEsol, which in a charged cell gives a BRMIX warning, as it starts from neutral atoms. Every run is a single point at a structure that r²SCAN relaxed in our DFT code, in a cell that a learned potential had quenched. A defect's structure is a minimum from a search about one site. It needn't be the lowest there, nor its charge the stable one. The cell has one defect for about 100 O, and a uniform background cancels any charge. Its O are matched to the perfect film's by the least movement, which also names any vacant site, and a distance from the defect is from the nearest of that site and its H. r²SCAN and LAK are meta-GGAs, and HSE06 is a screened hybrid. A hyperfine coupling, as ESR or ENDOR sees it, is between the cell's one unpaired electron and a nucleus, with the atoms at rest, scalar relativity and no spin–orbit coupling. It has an isotropic (Fermi contact) part and a dipolar one, and its principal values include both. The core's polarisation is included for O, and left out for the metals. The nuclear g-factors are 5.586 for ¹H, −0.758 for ¹⁷O, 1.231 for ¹¹⁵In, 1.344 for ⁶⁹Ga and 0.350 for ⁶⁷Zn, from PySCF's table. An atom's spin is that within its own sphere, so the atoms' spins add up to less than one, and H's small sphere holds only about 37% of a neutral H atom's. The spread is the share of the atoms over which the spin lies, by the participation ratio of their spins' sizes. The pattern's standard deviation is that in field of all the ESR lines together, resolved splittings included, from the couplings of all the cell's In, Ga and H, taken as those isotopes, over all directions, at a g of 2 and in a much greater field. It isn't one line's width, and where one nucleus gives most of it, ESR may see separate lines. In, Ga and Zn count as bonded to O within 2.65, 2.35 and 2.5 Å, and to H within 2.45, 2.2 and 2.25, and H to O within 1.3. Sites with no such form, which can be most of them, give no value. Two sites that lead to one form count once, and a quantity is over those that have it in all its methods.", "film's_making": "The film is modelled by 8 cubic, periodic and stoichiometric cells of 174 atoms, with no surface and no hydrogen of their own. A learned potential cooled each from a melt, at 10 K/ps from 1,900 to 700 K, at no pressure. r²SCAN relaxed the cells to zero pressure, though a cube keeps a shear stress of about 1 GPa, and aged them: it put a vacancy (neutral, and +2) or a proton at each O, or a hydride beside each metal atom, relaxed, undid that and relaxed again, and kept any form that was over 0.04 eV lower with no O–O or metal–metal bond. A wider search can still find lower ones. A sputtered or ALD film isn't made so, and its structure may differ.", "known_errors": "Such a form is almost never the stable one, and many sites have none. Of about 2,100, 99% lay over the mean of the two neighbouring charges in HSE06, and a neutral H atom by 1.7 to 3.2 eV. In eight small radicals in r²SCAN, each element's largest principal values were on average within 3% of those of PySCF with all electrons. In another, whose spin lies in a p orbital of O, r²SCAN's isotropic part there was 50% too large, and HSE06's 4%. At a Zn with spin in its d shell, the core's term that is left out can exceed the isotropic coupling. In six defects' cells in r²SCAN, four k-points moved the largest isotropic coupling by at most 3%, though in three the gap closed, so a larger cell, which wasn't tried, might not hold the electron so. LAK's and HSE06's values are at r²SCAN's structure, and would differ at their own. No second code has repeated a film.", "lab_check": "Against the largest principal values at ten nuclei, of interstitial Zn in ZnSe, H in CaF₂, muonium in MgO and the radicals ZnH, GaO and InO, HSE06's median miss was 5%, with eight within 30%, which passes our bars of 15% and three quarters. r²SCAN's was 5%, and LAK's 6%. But the only Ga and In among them, in GaO and InO, were 46 and 68% too small in HSE06, 30 and 44% in r²SCAN, and 10 and 12% in LAK. We found no measured coupling of a vacancy, or in a film.", "summary_of": "Hyperfine couplings", "density_g/cm³": 5.81, "cells": 8, "the standard deviation of the whole ESR pattern at charge 0 (with one electron trapped on metals), in mT": {"values": 22, "how_many_of_those_are_of_a_form_that": {"lies over another that a wider search found at its site": 5, "relaxes to another structure in HSE06": 1, "is shallow in r²SCAN, and may ionise in a larger cell": 9, "is a separate and much higher structure": 3}, "mean": {"r²SCAN": 239.7, "LAK": 245.7, "HSE06": 256.0}, "standard_deviation": {"r²SCAN": 190.0, "LAK": 205.9, "HSE06": 208.6}, "least": {"r²SCAN": 66.3, "LAK": 65.7, "HSE06": 65.4}, "most": {"r²SCAN": 787.2, "LAK": 851.6, "HSE06": 845.2}}, "¹H's isotropic coupling at an H that isn't a hydroxyl's at charge 0 (with one electron trapped on metals), in MHz": {"values": 22, "how_many_of_those_are_of_a_form_that": {"lies over another that a wider search found at its site": 5, "relaxes to another structure in HSE06": 1, "is shallow in r²SCAN, and may ionise in a larger cell": 9, "is a separate and much higher structure": 3}, "standard_deviation": {"r²SCAN": 96, "LAK": 89, "HSE06": 91}, "least": {"r²SCAN": 5, "LAK": 4, "HSE06": 4}, "most": {"r²SCAN": 368, "LAK": 340, "HSE06": 343}, "mean_by_the_atom's_neighbours,_or_for_a_hydroxyl's_H_by_its_O's": {"Ga (5 values)": {"r²SCAN": 29, "LAK": 28, "HSE06": 23}, "In2 (3 values)": {"r²SCAN": 165, "LAK": 152, "HSE06": 149}, "InGa (8 values)": {"r²SCAN": 68, "LAK": 62, "HSE06": 63}, "InZn (3 values)": {"r²SCAN": 118, "LAK": 114, "HSE06": 106}}}, "¹¹⁵In's isotropic coupling at the metal with the most spin at charge 0 (with one electron trapped on metals), in MHz": {"values": 9, "how_many_of_those_are_of_a_form_that": {"lies over another that a wider search found at its site": 3, "relaxes to another structure in HSE06": 1, "is shallow in r²SCAN, and may ionise in a larger cell": 4}, "standard_deviation": {"r²SCAN": 2026, "LAK": 2264, "HSE06": 2235}, "least": {"r²SCAN": 1650, "LAK": 1644, "HSE06": 1828}, "most": {"r²SCAN": 7667, "LAK": 8297, "HSE06": 8234}}, "⁶⁹Ga's isotropic coupling at the metal with the most spin at charge 0 (with one electron trapped on metals), in MHz": {"values": 13, "how_many_of_those_are_of_a_form_that": {"is shallow in r²SCAN, and may ionise in a larger cell": 5, "is a separate and much higher structure": 3, "lies over another that a wider search found at its site": 2}, "standard_deviation": {"r²SCAN": 897, "LAK": 975, "HSE06": 965}, "least": {"r²SCAN": 894, "LAK": 927, "HSE06": 860}, "most": {"r²SCAN": 3389, "LAK": 3603, "HSE06": 3479}}}